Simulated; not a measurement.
{"formula": "Zn2VWO6", "space_group": "P2_1/c", "property": "refractive index and optical absorption", "method": {"name": "r²SCAN+U by independent particles, moved to HSE06's gap, without excitons, local fields, phonons or spin–orbit coupling", "program": "dft", "known_error": "We have no test on magnets, and in our tests on 54 other crystals with direct gaps over 1.2 eV, it missed the refractive index measured below the gap by 3% on average."}, "notes": ["In a magnet one shift for all transitions is crude, and those within an ion's own shell, which colour many such crystals, are missing. If p, d or f levels of W form a band edge, spin–orbit coupling mixes them, which can brighten a weak or forbidden transition, though not one that parity forbids, and can shrink the spread between polarisations.", "Spin–orbit coupling, which is left out, may change the gap and this spectrum.", "The onsets share the error of HSE06's gap. In our tests on 44 magnetic insulators of 3d metals, HSE06 missed the measured gap, mostly an edge of absorption, by 0.7 eV on average, and was usually too wide.", "Coordinates of k are in the reciprocal axes of the conventional cell.", "The remaining notes are on the crystal's structure and ground state.", "The gap in r²SCAN+U may be too narrow, but a U on Mo or W can also open a gap in a crystal that is really a metal.", "The magnetic orders were compared without spin–orbit coupling, which is strong on W, and can change which is lowest.", "r²SCAN+U can choose the wrong magnetic order, or give one to a crystal that really has none."], "caution": "Some of these results are doubtful; see the notes after them.", "structure": {"cell": {"a": 5.198, "b": 5.182, "c": 9.258, "beta": 124.14}, "sites": [["Zn", "4e", 0.2594, 0.0274, 0.7469], ["V", "2a", 0, 0, 0], ["W", "2d", 0.5, 0, 0.5], ["O", "4e", 0.1049, 0.1783, 0.4342], ["O", "4e", 0.2738, 0.6853, 0.4353], ["O", "4e", 0.3669, 0.0848, 0.252]], "relaxed_in": "r²SCAN+U (U = 1 eV on V and 3 eV on W)", "starting_structure": "a calculated one from the Alexandria database"}, "values": {"refractive_index_at_long_wavelengths": 2.51, "electronic_permittivity": 6.33, "refractive_index_at_589_nm": 2.49, "refractive_index_at_589_nm_by_polarisation": {"at 8° from c": 2.36, "along b": 2.49, "nearly perpendicular to the bc plane": 2.62}, "birefringence_at_long_wavelengths": 0.355, "birefringence_at_589_nm": 0.26, "abbe_number": null, "onset_of_direct_absorption_at_1_per_μm_eV": 1.38, "onset_above_band_gap_eV": 0.26, "onset_of_direct_absorption_at_10_per_μm_eV": 1.8, "direct_absorption_at_589_nm_per_μm": 2.8, "efficiency_of_an_ideal_solar_cell_0.5_μm_thick_by_direct_absorption_percent": 25.1}, "ground_state": {"method": "r²SCAN+U", "program": "dft", "energy_above_hull_meV_per_atom": 90, "magnetic_order": "antiferromagnetic"}, "notes_on_the_results": {"notes": ["Every transition is moved up by 0.13 eV, which makes the least direct gap 1.38 eV, as in HSE06. The band gap in HSE06 is 1.12 eV, and without phonons nothing is absorbed between the two.", "The transition across r²SCAN+U's least direct gap, at a point near k = (0.14, 0.2, −0.03), is weak: its Kane energy 2|p|²/m is 0.13 eV, as a mean over polarisations. No transition at that point up to 3.0 eV higher has a mean Kane energy of 1 eV.", "Some polarisation reaches 1 per μm at 1.38 eV, and at 1.87 eV all of them do, a spread of 0.49 eV. The first polarisation lies at 7° from a and the last nearly perpendicular to the ab plane, 87° apart.", "Up to 8 eV, the mean ε₂, smoothed by 0.1 eV, has peaks of 2.8 at 1.6 eV, 2.3 at 2.5 eV, 5.5 at 5.1 eV and 4.8 at 6.6 eV.", "Light of 589 nm lies above the direct gap, so the index there is the real part of a complex one, which we haven't tested and which can change fast with the wavelength. The mean index rises by 0.0286 from 656 to 486 nm, for an Abbe number of 52.5, which doesn't count, since the crystal absorbs at or near those wavelengths.", "The mean indices, the absorption, its onsets and the efficiency are from n and k averaged over the three principal polarisations, whose permittivities are the eigenvalues of the complex tensor. The electronic permittivity is the mean of those eigenvalues in the static limit, and so needn't be the mean index squared. At 589 nm the three polarisations have indices of 2.38, 2.49 and 2.61, and coefficients 4πk/λ of 2.9, 4.1 and 1.5 per μm. The principal polarisations aren't all linear here, so their indices differ from those of linear ones, which give the birefringence. The onsets that are given for single polarisations are for linear ones, which needn't be these. Where the polarisations differ much, a real film or powder can be far from their mean, depending on its grains' size and orientation.", "Sunlight (AM1.5G) offers 43.9 mA/cm² above the band gap of 1.12 eV, of which a film 500 nm thick on a mirror, with no reflection at its front, absorbs 33.4 by direct transitions. With only the radiative loss of a perfect absorber with that gap, a film's efficiency would be 25.1%.", "HSE06 can hold up moments and open a false gap in a compound of a 4d or 5d metal that is really a metal, as many ruthenates and molybdates are.", "The remaining notes are on the crystal's structure and ground state.", "The lowest calculated mixture of competing phases rests on the fitted energy of W, with which that metal's compounds are usually off by 0.1 eV for each of its atoms, and seldom by over 0.3. Alloys and other metal-rich compounds of W are left out in r²SCAN+U, and one of them might lower the mixture."]}, "run_times": {"this_property": ["HSE06 single point with band energies, 2 runs (20 atoms, 32 k-points, bands at 5 k-points, spin-polarised): 60 to 83 s each on 16 vCPUs (AMD EPYC).", "PBEsol+U single point, 2 runs (20 atoms, 18 k-points, spin-polarised): 9 to 11 s each on 4 vCPUs (AMD EPYC).", "PBEsol+U search for the lowest filling of the orbitals (20 atoms, 18 k-points, spin-polarised, light settings): 77 s on 4 vCPUs (AMD EPYC).", "r²SCAN+U single point with independent-particle optics (20 atoms, 200 k-points, 100-point k-mesh for the optics, 157 bands, k·p interpolation between the k-points, spin-polarised): 73 s on 16 vCPUs (AMD EPYC).", "r²SCAN+U single point with independent-particle optics (20 atoms, 200 k-points, 1 k-point for the optics, 45 empty bands, spin-polarised): 1.7 min on 16 vCPUs (AMD EPYC).", "Together these used 91 vCPU-minutes."]}}